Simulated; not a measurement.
{"series": "Binding of L, with a charge of −1, to give Cu(I) with 1 × L, at a net charge of 0", "what_changes": "the ligand L", "about": "These values are gathered from the members' own records, and the series may have further members that aren't given here. A pair of members is compared in the methods that have both. The methods disagree on it if two put it in opposite orders, each by more than any stated margin, and it's otherwise too close to tell if one is within that margin. Signs are counted likewise. A percentage is null where the mean size is within the margin. Agreement between methods doesn't show that they're right.", "quantities": [{"quantity": "log₁₀ K of binding, with 12 outer waters", "methods_and_checks": ["Single points in def2-TZVPD and SMD water, with any CCSD(T) in a local approximation (DLPNO) and near its basis limit, on B3LYP-D4's structures and vibrations of the lowest forms that a learned potential proposed, at 25 °C. Any CCSD(T) has ωB97M-V's outer waters. All methods share their arrangements, which scatter by about 6 kJ/mol a solute, so small differences between members may be chance. Against 553 binding constants that were measured, or follow from measured constants, ωB97M-V's values with 12 outer waters were 2.5 powers of ten off on average (50% of their mean size), with a mean error of +1.8. The other methods' average misses were: PBE0-D3(BJ) 3.3, r²SCAN-D4 2.9, CCSD(T) 2.5 (on 131). Between like-charged cases that differ only in the ion or the ligand, the 2741 changes were off by 67% of their measured mean size, and 92% of the 1754 of a power of ten or more had the right sign. Within one oxidation state, the 2708 changes were off by 67% of their measured mean size, and 92% of the 1736 of a power of ten or more had the right sign. The check of ωB97M-V, whose marks were 2 powers of ten, 50% and 85%, was missed."]}, {"quantity": "log₁₀ K of binding, with no outer waters", "methods_and_checks": ["Single points in def2-TZVPD and SMD water, with any CCSD(T) in a local approximation (DLPNO) and near its basis limit, on B3LYP-D4's structures and vibrations of the lowest forms that a learned potential proposed, at 25 °C. Each species' form was chosen by ωB97M-V, allowing for outer waters, and so needn't be its lowest without them, or in another method. Against 553 binding constants that were measured, or follow from measured constants, ωB97M-V's values with no outer waters were 9.3 powers of ten off on average (185% of their mean size), with a mean error of +9.3. Between like-charged cases that differ only in the ion or the ligand, the 2741 changes were off by 121% of their measured mean size, and 93% of the 1754 of a power of ten or more had the right sign. Within one oxidation state, the 2708 changes were off by 120% of their measured mean size, and 93% of the 1736 of a power of ten or more had the right sign. The check of ωB97M-V, whose marks were 2 powers of ten, 50% and 85%, was missed."], "members": [{"member": "1,2,3-triazole, as C₂H₂N₃⁻", "note": "[Cu(H₂O)₄]⁺ + C₂H₂N₃⁻ ⇌ [Cu(C₂H₂N₃)(H₂O)] + 3 H₂O.", "ωB97M-V": 12.4, "PBE0-D3(BJ)": 14.0, "r²SCAN-D4": 14.4, "LC-ωPBE-D3(BJ)": 14.8, "CCSD(T)": 16.5}, {"member": "1,2,4-triazole, as C₂H₂N₃⁻", "note": "[Cu(H₂O)₄]⁺ + C₂H₂N₃⁻ ⇌ [Cu(C₂H₃N₃)(OH)] + 3 H₂O.", "ωB97M-V": 12.5, "PBE0-D3(BJ)": 14.7, "r²SCAN-D4": 15.9, "LC-ωPBE-D3(BJ)": 16.4, "CCSD(T)": 17.2}, {"member": "3-amino-1,2,4-triazole, as C₂H₃N₄⁻", "note": "[Cu(H₂O)₄]⁺ + C₂H₃N₄⁻ ⇌ [Cu(C₂H₄N₄)(OH)] + 3 H₂O.", "ωB97M-V": 15.5, "PBE0-D3(BJ)": 18.1, "r²SCAN-D4": 19.5, "LC-ωPBE-D3(BJ)": 19.9, "CCSD(T)": 19.4}, {"member": "5-aminotetrazolate, as CH₂N₅⁻", "note": "[Cu(H₂O)₄]⁺ + CH₂N₅⁻ ⇌ [Cu(CH₂N₅)(H₂O)] + 3 H₂O.", "ωB97M-V": 9.9, "PBE0-D3(BJ)": 11.6, "r²SCAN-D4": 11.9, "LC-ωPBE-D3(BJ)": 12.4, "CCSD(T)": 13.9}, {"member": "8-hydroxyquinolinate, as C₉H₆NO⁻", "note": "[Cu(H₂O)₄]⁺ + C₉H₆NO⁻ ⇌ [Cu(C₉H₆NO)(H₂O)] + 3 H₂O.", "ωB97M-V": 14.1, "PBE0-D3(BJ)": 15.3, "r²SCAN-D4": 16.7, "LC-ωPBE-D3(BJ)": 16.7, "CCSD(T)": 17.5}, {"member": "L-alaninate, as C₃H₆NO₂⁻", "note": "[Cu(H₂O)₄]⁺ + C₃H₆NO₂⁻ ⇌ [Cu(C₃H₆NO₂)(H₂O)] + 3 H₂O.", "ωB97M-V": 12.0, "PBE0-D3(BJ)": 13.1, "r²SCAN-D4": 13.7, "LC-ωPBE-D3(BJ)": 14.3, "CCSD(T)": 15.3}, {"member": "L-histidinate, as C₆H₈N₃O₂⁻", "note": "[Cu(H₂O)₄]⁺ + C₆H₈N₃O₂⁻ ⇌ [Cu(C₆H₈N₃O₂)(H₂O)] + 3 H₂O.", "ωB97M-V": 14.1, "PBE0-D3(BJ)": 15.6, "r²SCAN-D4": 15.9, "LC-ωPBE-D3(BJ)": 17.7, "CCSD(T)": 17.0}, {"member": "L-methioninate, as C₅H₁₀NO₂S⁻", "note": "[Cu(H₂O)₄]⁺ + C₅H₁₀NO₂S⁻ ⇌ [Cu(C₅H₁₀NO₂S)(H₂O)₂] + 2 H₂O.", "ωB97M-V": 13.1, "PBE0-D3(BJ)": 15.7, "r²SCAN-D4": 17.3, "LC-ωPBE-D3(BJ)": 17.0, "CCSD(T)": 14.1}, {"member": "L-prolinate, as C₅H₈NO₂⁻", "note": "[Cu(H₂O)₄]⁺ + C₅H₈NO₂⁻ ⇌ [Cu(C₅H₈NO₂)(H₂O)] + 3 H₂O.", "ωB97M-V": 10.9, "PBE0-D3(BJ)": 11.9, "r²SCAN-D4": 12.7, "LC-ωPBE-D3(BJ)": 13.2, "CCSD(T)": 14.6}, {"member": "L-serinate, as C₃H₆NO₃⁻", "note": "[Cu(H₂O)₄]⁺ + C₃H₆NO₃⁻ ⇌ [Cu(C₃H₆NO₃)(H₂O)₂] + 2 H₂O. Its record lists a doubt.", "ωB97M-V": 9.2, "PBE0-D3(BJ)": 10.3, "r²SCAN-D4": 11.6, "LC-ωPBE-D3(BJ)": 10.9, "CCSD(T)": 11.1}, {"member": "acetate, as C₂H₃O₂⁻", "note": "[Cu(H₂O)₄]⁺ + C₂H₃O₂⁻ ⇌ [Cu(C₂H₃O₂)(H₂O)] + 3 H₂O.", "ωB97M-V": 7.7, "PBE0-D3(BJ)": 8.2, "r²SCAN-D4": 8.9, "LC-ωPBE-D3(BJ)": 8.8, "CCSD(T)": 11.8}, {"member": "acetylacetonate, as C₅H₇O₂⁻", "note": "[Cu(H₂O)₄]⁺ + C₅H₇O₂⁻ ⇌ [Cu(C₅H₇O₂)(H₂O)] + 3 H₂O.", "ωB97M-V": 11.0, "PBE0-D3(BJ)": 11.4, "r²SCAN-D4": 12.6, "LC-ωPBE-D3(BJ)": 12.6, "CCSD(T)": 13.3}, {"member": "benzimidazole, as C₇H₅N₂⁻", "note": "[Cu(H₂O)₄]⁺ + C₇H₅N₂⁻ ⇌ [Cu(C₇H₆N₂)(OH)] + 3 H₂O.", "ωB97M-V": 16.1, "PBE0-D3(BJ)": 18.0, "r²SCAN-D4": 19.1, "LC-ωPBE-D3(BJ)": 20.4, "CCSD(T)": 20.7}, {"member": "benzoate, as C₇H₅O₂⁻", "note": "[Cu(H₂O)₄]⁺ + C₇H₅O₂⁻ ⇌ [Cu(C₇H₅O₂)(H₂O)₂] + 2 H₂O.", "ωB97M-V": 6.2, "PBE0-D3(BJ)": 7.1, "r²SCAN-D4": 8.4, "LC-ωPBE-D3(BJ)": 7.0, "CCSD(T)": 8.5}, {"member": "benzotriazole, as C₆H₄N₃⁻", "note": "[Cu(H₂O)₄]⁺ + C₆H₄N₃⁻ ⇌ [Cu(C₆H₄N₃)(H₂O)] + 3 H₂O.", "ωB97M-V": 11.8, "PBE0-D3(BJ)": 13.4, "r²SCAN-D4": 13.6, "LC-ωPBE-D3(BJ)": 14.4, "CCSD(T)": 16.1}, {"member": "bicinate, as C₆H₁₂NO₄⁻", "note": "[Cu(H₂O)₄]⁺ + C₆H₁₂NO₄⁻ ⇌ [Cu(C₆H₁₂NO₄)(H₂O)] + 3 H₂O.", "ωB97M-V": 10.7, "PBE0-D3(BJ)": 10.9, "r²SCAN-D4": 12.0, "LC-ωPBE-D3(BJ)": 12.5, "CCSD(T)": 13.0}, {"member": "bromide, as Br⁻", "note": "[Cu(H₂O)₄]⁺ + Br⁻ ⇌ [CuBr(H₂O)₃] + H₂O.", "ωB97M-V": 9.8, "PBE0-D3(BJ)": 10.6, "r²SCAN-D4": 11.2, "LC-ωPBE-D3(BJ)": 10.5, "CCSD(T)": 11.0}, {"member": "cyanide, as CN⁻", "note": "[Cu(H₂O)₄]⁺ + CN⁻ ⇌ [Cu(CN)(H₂O)₃] + H₂O.", "ωB97M-V": 17.3, "PBE0-D3(BJ)": 19.6, "r²SCAN-D4": 23.2, "LC-ωPBE-D3(BJ)": 19.8, "CCSD(T)": 20.0}, {"member": "formate, as CHO₂⁻", "note": "[Cu(H₂O)₄]⁺ + CHO₂⁻ ⇌ [Cu(CHO₂)(H₂O)₂] + 2 H₂O.", "ωB97M-V": 6.0, "PBE0-D3(BJ)": 6.6, "r²SCAN-D4": 7.9, "LC-ωPBE-D3(BJ)": 6.5, "CCSD(T)": 8.5}, {"member": "glycinate, as C₂H₄NO₂⁻", "note": "[Cu(H₂O)₄]⁺ + C₂H₄NO₂⁻ ⇌ [Cu(C₂H₄NO₂)(H₂O)] + 3 H₂O.", "ωB97M-V": 11.5, "PBE0-D3(BJ)": 12.5, "r²SCAN-D4": 13.1, "LC-ωPBE-D3(BJ)": 13.6, "CCSD(T)": 14.8}, {"member": "hexafluoroacetylacetonate, as C₅HF₆O₂⁻", "note": "[Cu(H₂O)₄]⁺ + C₅HF₆O₂⁻ ⇌ [Cu(C₅HF₆O₂)(H₂O)₂] + 2 H₂O.", "ωB97M-V": 4.1, "PBE0-D3(BJ)": 4.7, "r²SCAN-D4": 6.5, "LC-ωPBE-D3(BJ)": 4.8}, {"member": "imidazole, as C₃H₃N₂⁻", "note": "[Cu(H₂O)₄]⁺ + C₃H₃N₂⁻ ⇌ [Cu(C₃H₄N₂)(OH)] + 3 H₂O.", "ωB97M-V": 18.1, "PBE0-D3(BJ)": 20.1, "r²SCAN-D4": 21.6, "LC-ωPBE-D3(BJ)": 22.1, "CCSD(T)": 23.1}, {"member": "iodide, as I⁻", "note": "[Cu(H₂O)₄]⁺ + I⁻ ⇌ [CuI(H₂O)₃] + H₂O.", "ωB97M-V": 9.2, "PBE0-D3(BJ)": 10.1, "r²SCAN-D4": 10.7, "LC-ωPBE-D3(BJ)": 10.1, "CCSD(T)": 10.1}, {"member": "methanesulfonate, as CH₃O₃S⁻", "note": "[Cu(H₂O)₄]⁺ + CH₃O₃S⁻ ⇌ [Cu(CH₃O₃S)(H₂O)₃] + H₂O.", "ωB97M-V": 0.1, "PBE0-D3(BJ)": 0.6, "r²SCAN-D4": 1.5, "LC-ωPBE-D3(BJ)": 0.2, "CCSD(T)": 0.3}, {"member": "methanethiolate, as CH₃S⁻", "note": "[Cu(H₂O)₄]⁺ + CH₃S⁻ ⇌ [Cu(CH₃S)(H₂O)₂] + 2 H₂O. Its record lists a doubt.", "ωB97M-V": 20.4, "PBE0-D3(BJ)": 22.3, "r²SCAN-D4": 23.8, "LC-ωPBE-D3(BJ)": 22.7, "CCSD(T)": 23.8}, {"member": "nitrate, as NO₃⁻", "note": "[Cu(H₂O)₄]⁺ + NO₃⁻ ⇌ [Cu(NO₃)(H₂O)₃] + H₂O.", "ωB97M-V": 0.7, "PBE0-D3(BJ)": 1.0, "r²SCAN-D4": 2.3, "LC-ωPBE-D3(BJ)": 0.5, "CCSD(T)": 1.1}, {"member": "nitrite, as NO₂⁻", "note": "[Cu(H₂O)₄]⁺ + NO₂⁻ ⇌ [Cu(NO₂)(H₂O)₃] + H₂O.", "ωB97M-V": 4.0, "PBE0-D3(BJ)": 5.8, "r²SCAN-D4": 10.1, "LC-ωPBE-D3(BJ)": 5.1, "CCSD(T)": 6.2}, {"member": "picolinate, as C₆H₄NO₂⁻", "note": "[Cu(H₂O)₄]⁺ + C₆H₄NO₂⁻ ⇌ [Cu(C₆H₄NO₂)(H₂O)] + 3 H₂O. Its record lists a doubt.", "ωB97M-V": 11.2, "PBE0-D3(BJ)": 12.6, "r²SCAN-D4": 13.9, "LC-ωPBE-D3(BJ)": 13.7, "CCSD(T)": 14.6}, {"member": "pyrazole, as C₃H₃N₂⁻", "note": "[Cu(H₂O)₄]⁺ + C₃H₃N₂⁻ ⇌ [Cu(C₃H₄N₂)(OH)] + 3 H₂O.", "ωB97M-V": 18.3, "PBE0-D3(BJ)": 20.5, "r²SCAN-D4": 22.0, "LC-ωPBE-D3(BJ)": 22.4, "CCSD(T)": 22.9}, {"member": "succinimidate, as C₄H₄NO₂⁻", "note": "[Cu(H₂O)₄]⁺ + C₄H₄NO₂⁻ ⇌ [Cu(C₄H₄NO₂)(H₂O)] + 3 H₂O. Its record lists a doubt.", "ωB97M-V": 12.1, "PBE0-D3(BJ)": 13.3, "r²SCAN-D4": 13.7, "LC-ωPBE-D3(BJ)": 14.5, "CCSD(T)": 16.6}, {"member": "sulfamate, as H₂NSO₃⁻", "note": "[Cu(H₂O)₄]⁺ + H₂NSO₃⁻ ⇌ [Cu(H₂NSO₃)(H₂O)₃] + H₂O.", "ωB97M-V": 3.0, "PBE0-D3(BJ)": 4.2, "r²SCAN-D4": 5.5, "LC-ωPBE-D3(BJ)": 4.0, "CCSD(T)": 4.0}, {"member": "sulfide, as HS⁻", "note": "[Cu(H₂O)₄]⁺ + HS⁻ ⇌ [Cu(HS)(H₂O)] + 3 H₂O.", "ωB97M-V": 19.4, "PBE0-D3(BJ)": 21.3, "r²SCAN-D4": 21.7, "LC-ωPBE-D3(BJ)": 21.9, "CCSD(T)": 24.2}, {"member": "tetrazolate, as CHN₄⁻", "note": "[Cu(H₂O)₄]⁺ + CHN₄⁻ ⇌ [Cu(CHN₄)(H₂O)₂] + 2 H₂O. Its record lists a doubt.", "ωB97M-V": 8.5, "PBE0-D3(BJ)": 10.1, "r²SCAN-D4": 11.0, "LC-ωPBE-D3(BJ)": 10.5, "CCSD(T)": 11.5}, {"member": "thiocyanate, as NCS⁻", "note": "[Cu(H₂O)₄]⁺ + NCS⁻ ⇌ [Cu(NCS)(H₂O)₃] + H₂O.", "ωB97M-V": 8.0, "PBE0-D3(BJ)": 9.8, "r²SCAN-D4": 12.3, "LC-ωPBE-D3(BJ)": 9.6, "CCSD(T)": 9.0}, {"member": "trifluoroacetate, as C₂F₃O₂⁻", "note": "[Cu(H₂O)₄]⁺ + C₂F₃O₂⁻ ⇌ [Cu(C₂F₃O₂)(H₂O)₃] + H₂O.", "ωB97M-V": 0.9, "PBE0-D3(BJ)": 1.3, "r²SCAN-D4": 2.7, "LC-ωPBE-D3(BJ)": 1.0, "CCSD(T)": 1.4}, {"member": "β-alaninate, as C₃H₆NO₂⁻", "note": "[Cu(H₂O)₄]⁺ + C₃H₆NO₂⁻ ⇌ [Cu(C₃H₆NO₂)(H₂O)] + 3 H₂O.", "ωB97M-V": 11.3, "PBE0-D3(BJ)": 12.4, "r²SCAN-D4": 13.3, "LC-ωPBE-D3(BJ)": 13.6, "CCSD(T)": 14.6}], "agreement": {"margin": 0.5, "all methods": {"on_each_member's_sign": {"agree": 34, "disagree": 0, "too_close_to_tell": 2}, "on_each_pair's_order": {"agree": 534, "disagree": 27, "too_close_to_tell": 69}}, "PBE0-D3(BJ) against ωB97M-V": {"on_each_member's_sign": {"agree": 35, "disagree": 0, "too_close_to_tell": 1}, "on_each_pair's_order": {"agree": 580, "disagree": 1, "too_close_to_tell": 49}, "mean_difference": 1.32, "mean_absolute_difference_as_percent_of_the_mean_size": 12.5, "mean_absolute_difference_in_changes_between_members_as_percent_of_their_mean_size": 13.1}, "r²SCAN-D4 against ωB97M-V": {"on_each_member's_sign": {"agree": 35, "disagree": 0, "too_close_to_tell": 1}, "on_each_pair's_order": {"agree": 564, "disagree": 11, "too_close_to_tell": 55}, "mean_difference": 2.53, "mean_absolute_difference_as_percent_of_the_mean_size": 23.9, "mean_absolute_difference_in_changes_between_members_as_percent_of_their_mean_size": 21.4}, "LC-ωPBE-D3(BJ) against ωB97M-V": {"on_each_member's_sign": {"agree": 34, "disagree": 0, "too_close_to_tell": 2}, "on_each_pair's_order": {"agree": 579, "disagree": 1, "too_close_to_tell": 50}, "mean_difference": 2.08, "mean_absolute_difference_as_percent_of_the_mean_size": 19.8, "mean_absolute_difference_in_changes_between_members_as_percent_of_their_mean_size": 24.2}, "CCSD(T) against ωB97M-V": {"on_each_member's_sign": {"agree": 34, "disagree": 0, "too_close_to_tell": 1}, "on_each_pair's_order": {"agree": 534, "disagree": 13, "too_close_to_tell": 48}, "mean_difference": 2.88, "mean_absolute_difference_as_percent_of_the_mean_size": 26.7, "mean_absolute_difference_in_changes_between_members_as_percent_of_their_mean_size": 28.1}}}, {"quantity": "the product's shortest bond from the centre to that ligand, in Å", "methods_and_checks": ["B3LYP-D4 in C-PCM water, with no outer waters. Each species' form was chosen by ωB97M-V, allowing for outer waters, and so needn't be its lowest without them, or in another method."], "members": [{"member": "1,2,3-triazole, as C₂H₂N₃⁻", "note": "In [Cu(C₂H₂N₃)(H₂O)].", "B3LYP-D4": 1.868}, {"member": "1,2,4-triazole, as C₂H₂N₃⁻", "note": "In [Cu(C₂H₃N₃)(OH)].", "B3LYP-D4": 1.892}, {"member": "3-amino-1,2,4-triazole, as C₂H₃N₄⁻", "note": "In [Cu(C₂H₄N₄)(OH)].", "B3LYP-D4": 1.89}, {"member": "5-aminotetrazolate, as CH₂N₅⁻", "note": "In [Cu(CH₂N₅)(H₂O)].", "B3LYP-D4": 1.872}, {"member": "8-hydroxyquinolinate, as C₉H₆NO⁻", "note": "In [Cu(C₉H₆NO)(H₂O)].", "B3LYP-D4": 1.953}, {"member": "L-alaninate, as C₃H₆NO₂⁻", "note": "In [Cu(C₃H₆NO₂)(H₂O)].", "B3LYP-D4": 1.967}, {"member": "L-histidinate, as C₆H₈N₃O₂⁻", "note": "In [Cu(C₆H₈N₃O₂)(H₂O)].", "B3LYP-D4": 1.959}, {"member": "L-methioninate, as C₅H₁₀NO₂S⁻", "note": "In [Cu(C₅H₁₀NO₂S)(H₂O)₂].", "B3LYP-D4": 2.086}, {"member": "L-prolinate, as C₅H₈NO₂⁻", "note": "In [Cu(C₅H₈NO₂)(H₂O)].", "B3LYP-D4": 1.973}, {"member": "L-serinate, as C₃H₆NO₃⁻", "note": "In [Cu(C₃H₆NO₃)(H₂O)₂].", "B3LYP-D4": 1.982}, {"member": "acetate, as C₂H₃O₂⁻", "note": "In [Cu(C₂H₃O₂)(H₂O)].", "B3LYP-D4": 1.873}, {"member": "acetylacetonate, as C₅H₇O₂⁻", "note": "In [Cu(C₅H₇O₂)(H₂O)].", "B3LYP-D4": 1.943}, {"member": "benzimidazole, as C₇H₅N₂⁻", "note": "In [Cu(C₇H₆N₂)(OH)].", "B3LYP-D4": 1.887}, {"member": "benzoate, as C₇H₅O₂⁻", "note": "In [Cu(C₇H₅O₂)(H₂O)₂].", "B3LYP-D4": 1.909}, {"member": "benzotriazole, as C₆H₄N₃⁻", "note": "In [Cu(C₆H₄N₃)(H₂O)].", "B3LYP-D4": 1.868}, {"member": "bicinate, as C₆H₁₂NO₄⁻", "note": "In [Cu(C₆H₁₂NO₄)(H₂O)].", "B3LYP-D4": 2.024}, {"member": "bromide, as Br⁻", "note": "In [CuBr(H₂O)₃].", "B3LYP-D4": 2.358}, {"member": "cyanide, as CN⁻", "note": "In [Cu(CN)(H₂O)₃].", "B3LYP-D4": 1.882}, {"member": "formate, as CHO₂⁻", "note": "In [Cu(CHO₂)(H₂O)₂].", "B3LYP-D4": 1.921}, {"member": "glycinate, as C₂H₄NO₂⁻", "note": "In [Cu(C₂H₄NO₂)(H₂O)].", "B3LYP-D4": 1.974}, {"member": "hexafluoroacetylacetonate, as C₅HF₆O₂⁻", "note": "In [Cu(C₅HF₆O₂)(H₂O)₂].", "B3LYP-D4": 2.065}, {"member": "imidazole, as C₃H₃N₂⁻", "note": "In [Cu(C₃H₄N₂)(OH)].", "B3LYP-D4": 1.888}, {"member": "iodide, as I⁻", "note": "In [CuI(H₂O)₃].", "B3LYP-D4": 2.528}, {"member": "methanesulfonate, as CH₃O₃S⁻", "note": "In [Cu(CH₃O₃S)(H₂O)₃].", "B3LYP-D4": 2.352}, {"member": "methanethiolate, as CH₃S⁻", "note": "In [Cu(CH₃S)(H₂O)₂].", "B3LYP-D4": 2.174}, {"member": "nitrate, as NO₃⁻", "note": "In [Cu(NO₃)(H₂O)₃].", "B3LYP-D4": 2.151}, {"member": "nitrite, as NO₂⁻", "note": "In [Cu(NO₂)(H₂O)₃].", "B3LYP-D4": 1.944}, {"member": "picolinate, as C₆H₄NO₂⁻", "note": "In [Cu(C₆H₄NO₂)(H₂O)].", "B3LYP-D4": 1.947}, {"member": "pyrazole, as C₃H₃N₂⁻", "note": "In [Cu(C₃H₄N₂)(OH)].", "B3LYP-D4": 1.887}, {"member": "succinimidate, as C₄H₄NO₂⁻", "note": "In [Cu(C₄H₄NO₂)(H₂O)].", "B3LYP-D4": 1.879}, {"member": "sulfamate, as H₂NSO₃⁻", "note": "In [Cu(H₂NSO₃)(H₂O)₃].", "B3LYP-D4": 2.032}, {"member": "sulfide, as HS⁻", "note": "In [Cu(HS)(H₂O)].", "B3LYP-D4": 2.159}, {"member": "tetrazolate, as CHN₄⁻", "note": "In [Cu(CHN₄)(H₂O)₂].", "B3LYP-D4": 1.898}, {"member": "thiocyanate, as NCS⁻", "note": "In [Cu(NCS)(H₂O)₃].", "B3LYP-D4": 1.878}, {"member": "trifluoroacetate, as C₂F₃O₂⁻", "note": "In [Cu(C₂F₃O₂)(H₂O)₃].", "B3LYP-D4": 2.011}, {"member": "β-alaninate, as C₃H₆NO₂⁻", "note": "In [Cu(C₃H₆NO₂)(H₂O)].", "B3LYP-D4": 1.958}]}]}